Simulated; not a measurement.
{"formula": "Zr7Zn", "space_group": "P4/mmm", "property": "Bader charges", "method": {"name": "r²SCAN, with Bader's analysis of the density", "program": "our DFT code", "known_error": "In our tests on over 100 crystals, our DFT code's and VASP's mean charges of an element differed by 0.01 e in the median, and by about 0.3 e at most, in perchlorates, where our DFT code's match a calculation with all the electrons."}, "notes": ["Sites are numbered by element in the order of the structure's list, and are given only where an element's atoms differ by 0.05 e or more.", "A Bader charge is not an oxidation state: in a salt it's usually smaller, and in an alloy it also counts how the atoms share the space.", "Our own script averages the atoms' charges, and gives any maximum of the density on a bond between two like atoms of a non-metal or metalloid to those atoms.", "Electrons between the atoms, as in an electride, count as an atom's unless the density has a maximum there."], "values": {"mean_charges_e": {"Zr": 0.19, "Zn": -1.3}, "charges_of_unlike_sites_e": {"Zr1": 0.21, "Zr2": 0.18, "Zr3": 0.07, "Zr4": 0.21}, "mean_basin_volumes_Å3": {"Zr": 21.8, "Zn": 23.3}}, "structure": {"cell": {"a": 4.437, "c": 8.933}, "sites": [["Zr", "1a", 0, 0, 0], ["Zr", "1b", 0, 0, 0.5], ["Zr", "1c", 0.5, 0.5, 0], ["Zr", "4i", 0, 0.5, 0.2583], ["Zn", "1d", 0.5, 0.5, 0.5]], "relaxed_in": "r²SCAN", "starting_structure": "a calculated one from the Alexandria database"}, "ground_state": {"method": "r²SCAN", "program": "our DFT code", "energy_above_hull_meV_per_atom": 68, "magnetic_order": "none"}, "run_times": {"this_property": ["Our DFT code, r²SCAN single point with Bader charges (8 atoms, 486 k-points): 29 s on 4 vCPUs (AMD EPYC)."]}}